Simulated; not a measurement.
{"property": "capture of carriers at a defect's level", "host": "wurtzite ZnO", "formula": "ZnO", "space_group": "P6_3mc", "defect": "C on a site of O", "symbol": "C_O", "level": "(+3/+2)", "series": ["Capture at the levels of C_O in wurtzite ZnO", "Capture at the (+3/+2) level of C_O in wurtzite ZnO, alone and with a neighbouring defect", "Capture at the (+3/+2) level of defects on a site of O in wurtzite ZnO", "Capture at the (+3/+2) level of C on an anion's site, in several hosts"], "method": "Every value is calculated by DFT, and not measured, in our plane-wave PAW DFT code. Each is under its method's name: the screened hybrid HSE06; DD-r²SCAN, which is r²SCAN with a share of 1/ε∞ = 0.229 of unscreened exact exchange; the middle-range hybrid HISS; or plain r²SCAN, whose gap is too narrow. The cell has 140 sites, on r²SCAN's lattice, with one mean-value k-point and smooth cutoffs centred on 510 eV (HSE06 and HISS) and 540 eV (DD-r²SCAN and r²SCAN). Each charge's start came from a search of many sites, shapes and spins in r²SCAN and HSE06. HSE06 relaxed those starts. To find two states that a downhill path joins, one charge's structure is then given the other charge and relaxed. Each method relaxed both states at those spins, and followed each along the line through the minima, with closed shells kept unpolarised. Lower electronic states were searched for at both minima's structures, and not at the other points. The points take a looser SCF tolerance than the default, which moved a test's energy by under 0.2 meV. Where the carrier leaves its orbital on the defect, the difference of the two curves is extended as a straight line. Levels have Kumagai and Oba's correction (Phys. Rev. B 89, 195205), and count from that method's own band edges. The ions beyond the cell are added, as a second vibration that a point charge displaces, to the relaxation energies, Huang–Rhys factors, light, barriers and cross-sections. Cross-sections follow Alkauskas, Yan and Van de Walle (Phys. Rev. B 90, 075202), on each method's anharmonic curves. All take HSE06's electron–phonon coupling with the bands within 26 meV of the edge, uncorrected for the cell's charge, and a point charge's Sommerfeld factor at HSE06's harmonic mean mass. That analysis is by our own code. There is no spin–orbit coupling, dispersion term, vibrational entropy or narrowing of the gap by vibrations.", "lab_check": {"result": "This kind missed most of the marks that were set before it was compared with measurements. Only its levels passed. The figures are HSE06's, mostly for Si, Ge and GaN, and no gate oxide or silicon nitride was checked.", "levels": "Passed in HSE06 and DD-r²SCAN, and missed in the other two. 55 of 57 were found, and missed by 0.13 eV on average (10% of the gap), and by up to 0.67. DD-r²SCAN's missed by 0.13, HISS's by 0.18 and r²SCAN's by 0.28. Differences within a host missed by 0.14 eV, which is 90% of their mean size, though those over 0.2 eV had the right sign in 93% of pairs. The only three in oxides (Ga₂O₃ and ZnO) were all about 0.4 eV too shallow (34 to 71% of their depth). HSE06's gaps of GaN and AlN are 8% too narrow, and the other hybrids' 5 to 16% too wide. Oxides' gaps may be further off.", "relaxation_energies": "Missed. 20 were too large by 0.17 eV on average (53% of the measured mean), as an offset and not a factor, and the other hybrids' were larger still. In GaN about 0.07 eV of that comes from how the measured ones are defined. Changes within a host were good to 28%, and those over 0.1 eV had the right sign in 96% of pairs. Ten phonon energies were 37% too low, largely as they leave out the ions beyond the cell.", "light": "Missed. All 16 energies were too low, by 0.45 eV on average (17%; DD-r²SCAN's missed by 12% and HISS's by 11%) and by up to 1.3 in ZnO, though changes over 0.2 eV within a host all had the right sign. Ten widths in GaN were within 11% on average, but their order was unreliable.", "cross_sections": "Missed badly. 30 of 44 got a value. The 16 that release under three times their relaxation energy were off by a median factor of 10, and by up to 10⁵. The other 14 were off by a median factor of about 6,000, and by up to 10¹⁰ or more, nearly all too low, as were all 7 at attractive centres.", "barriers": "Missed. The cross-sections' own had a value for only 11, which missed by 0.02 eV on average, or as much as their size. Of the 16 classical barriers on the curves, 8 were under 0.1 eV, and the rest were 0.12 to 2.3 eV. So a high barrier or a small cross-section here doesn't show that the real capture is slow."}, "known_error": "A random sample, of 69 levels of 25 defects, was repeated in HSE06 in a cell about twice as large, at one k-point. In gaps over 2 eV the levels moved by 0.3% of the gap on average, the relaxation energies by 1.5% of their mean and the barriers by 5% of theirs. In narrower gaps those were 1.3%, 7% and 27%, the last mostly in a few cases. Cross-sections typically moved under twofold, but at worst by over 10⁵ (in Ge). By the later, fuller set of those repeats, about one in nine distances between the minima, and one in seven Huang–Rhys factors, moved by 10% or more. Searching 26 crossings in all coordinates changed their barriers by about 20% of their mean, and lowered 5 by over 0.1 eV. In a small cell, VASP's HSE06 repeated 172 sums of the two relaxation energies to 0.3% of their mean in the wider gaps, and to 0.5% in the narrower. In one more it ended in another electronic state, and was 55% higher. A barrier that rests on an extended curve is rough. Searching 47 defects again, with three times the random moves, found a state that was over 0.1 eV lower at 5 of their 154 stable charges (3%), all in oxides.", "definitions": "Q is the mass-weighted distance along the straight line from the higher charge's minimum (x = 0) to the lower's (x = 1). A charge's relaxation energy is its energy at the other's structure above its own minimum. Its phonon energy is from the cell's curvature along Q about that minimum, and its Huang–Rhys factor counts the phonons in its relaxation. A barrier on the curves is the least classical energy at which the two states meet, with the carrier at its band's edge. Tunnelling or a crossing off the line can make a real activation energy far lower, and a repulsive centre's field adds to it. Marcus's is (released − λ)²/4λ, for the mean relaxation energy λ, where the two are within twofold. A capture is inverted if it releases more than the final charge's relaxation energy. Light's energies are vertical ones, between the level and that band's edge. They're given where they lie in the gap and both charges keep the carrier on the defect, and don't show that it glows. A width is at half height, for a Gaussian. It takes one vibration along the line for all those in the cell, and so is narrower than they would give wherever soft and stiff ones both take part. A cross-section is for direct capture by many phonons alone, into one final structure, and is the coefficient over √(3kT/m), with the density-of-states mass. It leaves out capture through excited or hydrogen-like states, other vibrations, Auger capture and light, so a real one can be far larger. The carrier is taken to be in its band, though many oxides trap holes by themselves. A host's atom between the sites, with an empty site beside it, has sometimes just swung aside by about 1 Å, with its bonds whole. A small v is a vacancy.", "notes_with_values_in_HSE06_unless_they_name_another_method": ["Some of these results are doubtful; see the notes after them."], "band_gap_eV": {"HSE06": 2.54, "DD-r²SCAN": 3.35, "HISS": 3.46, "r²SCAN": 1.26}, "level_above_valence_band_eV": {"HSE06": 0.96, "DD-r²SCAN": 1.47, "HISS": 1.53, "r²SCAN": 0.08}, "distance_between_the_minima_u½Å": {"HSE06": 6.07, "DD-r²SCAN": 6.26, "HISS": 6.07, "r²SCAN": 6.14}, "longest_move_of_an_atom_Å": {"HSE06": 0.37, "DD-r²SCAN": 0.37, "HISS": 0.35, "r²SCAN": 0.41}, "part_of_each_relaxation_energy_from_ions_beyond_the_cell_eV": 0.21, "states": [{"charge": 3, "net_spin_μB": 1, "structure_in_HSE06": "One Zn lies between the sites, with 2 O at 1.93 to 2.28 Å, 1 C at 1.96 Å and 3 Zn at 2.57 to 2.75 Å. One C lies 0.79 Å from a 4-fold site of Zn, with 2 O at 1.27 to 1.28 Å and 1 Zn at 1.96 Å. A 4-fold site of O is empty, 1.44 Å from the Zn and 2.33 Å from the C. Those two atoms are 1.96 Å apart. Of the host's other atoms, these have drawn apart: O–Zn from 1.97 to 2.73 Å and Zn–O from 1.98 to 2.82 Å.", "relaxation_energy_eV": {"HSE06": 0.96, "DD-r²SCAN": 1.04, "HISS": 1.13, "r²SCAN": 0.77}, "phonon_energy_meV": {"HSE06": 13, "DD-r²SCAN": 13, "HISS": 14, "r²SCAN": 11}, "Huang_Rhys_factor": {"HSE06": 63.0, "DD-r²SCAN": 67.0, "HISS": 68.0, "r²SCAN": 54.0}}, {"charge": 2, "net_spin_μB": 0, "structure_in_HSE06": "One Zn lies between the sites, with 1 C at 1.93 Å, 1 O at 1.96 Å and 2 Zn at 2.43 to 2.49 Å. One C lies 0.92 Å from a 4-fold site of Zn, with 2 O at 1.28 to 1.29 Å and 1 Zn at 1.93 Å. A 4-fold site of O is empty, 1.33 Å from the Zn and 2.53 Å from the C. Those two atoms are 1.93 Å apart. Of the host's other atoms, these have drawn apart: Zn–O from 1.98 to 3.17 Å.", "relaxation_energy_eV": {"HSE06": 1.01, "DD-r²SCAN": 1.08, "HISS": 1.17, "r²SCAN": 0.84}, "phonon_energy_meV": {"HSE06": 16, "DD-r²SCAN": 16, "HISS": 17, "r²SCAN": 14}, "Huang_Rhys_factor": {"HSE06": 53.0, "DD-r²SCAN": 58.0, "HISS": 60.0, "r²SCAN": 46.0}}], "electron_capture": {"reaction": "C_O(+3) + e⁻ → C_O(+2)", "centre": "attractive", "energy_released_eV": {"HSE06": 1.58, "DD-r²SCAN": 1.88, "HISS": 1.93, "r²SCAN": 1.18}, "barrier_rests_on_an_extended_curve_in": "HSE06, DD-r²SCAN and r²SCAN", "barrier_on_the_curves_eV": {"r²SCAN": 0.04}, "Marcus's_barrier_eV": {"HSE06": 0.09, "DD-r²SCAN": 0.16, "HISS": 0.13, "r²SCAN": 0.04}, "emitted_light_eV": {"HSE06": 0.57, "DD-r²SCAN": 0.8, "HISS": 0.76, "r²SCAN": 0.34}, "its_width_at_0_K_eV": {"HSE06": 0.35, "DD-r²SCAN": 0.36, "HISS": 0.37}, "absorbed_light_that_frees_the_carrier_eV": {"HSE06": 2.54, "DD-r²SCAN": 2.93, "HISS": 3.06}, "doubts_on_the_cross_section": "A value over 1.7e-13 cm² passes what s-wave scattering allows at 300 K, so it only shows that the capture is very fast.", "direct_multiphonon_cross_section_at_300_K_cm²": {"HSE06": 2.6e-13, "DD-r²SCAN": 2.3e-14, "HISS": 2.3e-14, "r²SCAN": 1.6e-12}, "its_range_among_the_hybrids_in_decades": 1.1, "in_HSE06": {"coupling_eV_per_u½Å": 0.059, "coupling_taken_at": "C_O(+2)", "Sommerfeld_factor_at_300_K": 27.0, "coefficient_at_300_K_cm³_per_s": 6.2e-06, "cross_section_cm²": {"150 K": 1.5e-13, "450 K": 3.6e-13}, "its_activation_energy_near_300_K_eV": 0.02}}, "hole_capture": {"reaction": "C_O(+2) + h⁺ → C_O(+3)", "centre": "repulsive", "energy_released_eV": {"HSE06": 0.96, "DD-r²SCAN": 1.47, "HISS": 1.53, "r²SCAN": 0.08}, "barrier_on_the_curves_eV": {"HSE06": 0.0, "DD-r²SCAN": 0.06, "HISS": 0.05}, "Marcus's_barrier_eV": {"HSE06": 0.0, "DD-r²SCAN": 0.04, "HISS": 0.03, "r²SCAN": 0.16}, "emitted_light_eV": {"DD-r²SCAN": 0.42, "HISS": 0.4}, "absorbed_light_that_frees_the_carrier_eV": {"HSE06": 1.97, "DD-r²SCAN": 2.55, "HISS": 2.7, "r²SCAN": 0.92}, "doubts_on_the_cross_section": "A point charge overstates the repulsion of so heavy or weakly screened a carrier.", "direct_multiphonon_cross_section_at_300_K_cm²": {"HSE06": 2.1e-20, "DD-r²SCAN": 4.3e-21, "HISS": 5.4e-21, "r²SCAN": 1.6e-23}, "its_range_among_the_hybrids_in_decades": 0.7, "in_HSE06": {"coupling_eV_per_u½Å": 0.0049, "coupling_taken_at": "C_O(+3)", "Sommerfeld_factor_at_300_K": 7.1e-06, "coefficient_at_300_K_cm³_per_s": 1.9e-13, "cross_section_cm²": {"150 K": 7.1e-22, "450 K": 9.3e-20}, "its_activation_energy_near_300_K_eV": 0.11}}, "agreement_between_methods": {"the_level_lies": {"in the gap's lower half": "HSE06, DD-r²SCAN, HISS and r²SCAN"}, "the_lower_barrier_on_the_curves_is": {"the hole's": "HSE06, DD-r²SCAN and HISS", "the electron's": "r²SCAN"}, "the_electron's_capture_is": {"inverted": "HSE06, DD-r²SCAN, HISS and r²SCAN"}, "the_hole's_capture_is": {"inverted": "HSE06, DD-r²SCAN and HISS", "not inverted": "r²SCAN"}, "range_of_λ_among_the_hybrids_as_percent_of_its_mean": 15}, "atoms_in_HSE06": {"orbital_that_takes_the_carrier": "By Löwdin's projections at x = 0.5 and one k-point, which can make like atoms differ, it has 17% on Zn1 (mostly s), 16% on C1 (mostly p), 13% on Zn2 (mostly s) and 11% on Zn4 (mostly s), and 4% on the half of the atoms that is furthest from the defect.", "bonds_and_near_distances_that_change_most_Å_from_+3_to_+2": ["Zn1–O4 2.282 → 2.601", "Zn1–Zn2 2.679 → 2.492", "Zn1–Zn5 2.751 → 2.893", "Zn1–Zn4 2.570 → 2.433", "O4–Zn7 2.211 → 2.078", "Zn6–O1 2.233 → 2.329"], "columns": "atom | place at x = 0, in Å from the defect's middle | move to x = 1, in Å | moments at x = 0 and 1, in μB | Bader charges likewise", "nearest_atoms": ["C1 | -1.08 -0.11 0.80 | -0.10 0.11 0.19 | 0.11 0.00 | 1.35 1.27", "Zn1 | 0.14 0.64 -0.53 | 0.01 -0.11 0.23 | 0.23 0.00 | 0.75 0.62", "O1 | -0.94 0.04 2.06 | -0.12 0.16 0.20 | 0.02 0.00 | -1.29 -1.30", "O2 | -2.19 -0.52 0.29 | -0.09 0.03 0.23 | 0.03 0.00 | -1.30 -1.32", "O3 | -0.57 2.44 -0.42 | 0.03 -0.07 0.02 | 0.01 0.00 | -1.29 -1.29", "Zn2 | 2.68 0.47 0.32 | -0.10 -0.12 -0.10 | 0.14 0.00 | 1.12 1.03", "Zn3 | 0.95 -2.63 0.41 | 0.03 0.35 -0.13 | 0.04 0.00 | 1.25 1.16", "O4 | -0.60 0.44 -2.68 | 0.01 -0.03 -0.11 | 0.04 0.00 | -1.29 -1.29", "Zn4 | 1.10 -0.59 -2.57 | 0.03 0.01 0.34 | 0.10 0.00 | 1.16 1.00", "Zn5 | -0.68 2.48 -2.40 | 0.02 -0.10 0.03 | 0.00 0.00 | 1.30 1.31", "Zn6 | 1.00 -0.60 2.96 | 0.01 0.01 0.03 | 0.00 0.00 | 1.32 1.30", "O5 | 2.65 0.45 -2.91 | 0.00 -0.03 0.00 | 0.05 0.00 | -1.29 -1.30", "Zn7 | -0.65 0.45 -4.89 | 0.04 -0.02 0.02 | 0.00 0.00 | 1.30 1.30"]}, "curves_in_HSE06": {"columns": "x | Q in u½Å | the cell's energy in eV above its own minimum, of C_O(+3) | of C_O(+2). Brackets mark a point that the curve leaves out, as one charge's electrons are changing their state there or before it, and a dash one that wasn't obtained.", "points": ["-1.98 | -12.00 | 2.903 | –", "-1.43 | -8.68 | 1.377 | (2.679)", "-0.93 | -5.65 | 0.598 | (1.949)", "-0.44 | -2.69 | 0.136 | (1.368)", "0.00 | 0.00 | 0.000 | 0.801", "0.25 | 1.52 | 0.045 | 0.495", "0.50 | 3.03 | 0.181 | 0.239", "0.75 | 4.55 | 0.415 | 0.064", "1.00 | 6.07 | 0.754 | 0.000", "1.38 | 8.35 | 1.483 | 0.176", "1.68 | 10.18 | (2.288) | 0.636", "1.97 | 11.95 | (3.186) | 1.443", "2.25 | 13.63 | – | 2.656"]}, "host_crystal": {"primitive_cell_Å": ["3.2354 0.0000 0.0000", "-1.6177 2.8020 0.0000", "0.0000 0.0000 5.2115"], "supercell_matrix": [[2, 4, -1], [1, -3, -1], [-4, -3, -1]], "nearest_image_Å": 12.4, "means_over_directions_in_r²SCAN": {"optical_permittivity": 4.36, "static_permittivity": 9.08, "mean_longitudinal_optical_phonon_meV": 70}, "masses_of_one_band_and_valley_in_HSE06": {"electron": {"density_of_states": 0.25, "harmonic_mean": 0.25}, "hole": {"density_of_states": 1.7, "harmonic_mean": 0.7}}}, "notes_on_the_results": {"notes_with_values_in_HSE06_unless_they_name_another_method": ["This C_O(+3) lies 0.04 eV above the lowest that was found at that charge. The level between the two charges' lowest states is at 1.00 eV from the valence band's edge.", "C_O(+3) is never the lowest charge (a negative U), by at least 0.16 eV: +4 and +2 are equal at 1.17 eV from the valence band's edge."]}, "run_times": ["HSE06 relaxation and search for lower electronic states in our DFT code, 3 runs (140 atoms): 19 to 25 s each on one H100.", "HSE06 in our DFT code: both charges' relaxations, the points of both curves, and the searches for lower electronic states (140 atoms): 137 s on one H100.", "HSE06 relaxation of the perfect supercell, and band edges in the primitive cell, in our DFT code (140 atoms): 13 s on one H200.", "HSE06 electron–phonon couplings with the band edges in our DFT code (140 atoms): 112 s on one H100.", "DD-r²SCAN in our DFT code: both charges' relaxations, the points of both curves, and the searches for lower electronic states (140 atoms): 195 s on one H100.", "DD-r²SCAN relaxation of the perfect supercell, and band edges in the primitive cell, in our DFT code (140 atoms): 17 s on one H200.", "HISS in our DFT code: both charges' relaxations, the points of both curves, and the searches for lower electronic states (140 atoms): 199 s on one H100.", "HISS relaxation of the perfect supercell, and band edges in the primitive cell, in our DFT code (140 atoms): 26 s on one H200.", "r²SCAN in our DFT code: both charges' relaxations, the points of both curves, and the searches for lower electronic states (140 atoms): 689 s on 32 vCPUs (AMD EPYC 9755).", "r²SCAN relaxation of the perfect supercell, and band edges in the primitive cell, in our DFT code (140 atoms): 12 s on 32 vCPUs (AMD EPYC)."]}